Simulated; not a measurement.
{"formula": "TiVH4", "space_group": "P4/mmm", "property": "plasma frequency and Fermi velocity", "method": {"name": "r²SCAN", "program": "The DFT code and BoltzTraP2 26.3.1", "known_error": "In our tests on 28 metals, its plasma frequencies missed the measured ones by 13% in the median and were mostly too high, most of all in the magnets Fe and FeSn, at 1.7 and 2.6 times the measured."}, "notes": ["BoltzTraP2 interpolated the bands from 432 irreducible k-points. The sums over the Fermi surface are at 300 K, without spin–orbit coupling. The plasma frequency is Drude's, unscreened. All electrons are taken to have one mean free path λ, which isn't calculated. Correlations that make electrons heavier are left out.", "These are the figures of the magnetic order that is given, and can change much with that order.", "The remaining notes are on the crystal's structure and ground state.", "r²SCAN can give a metal moments that are too large, or that the real one lacks, and can choose the wrong order."], "structure": {"cell": {"a": 3.082, "c": 4.333}, "sites": [["Ti", "1a", 0, 0, 0], ["V", "1d", 0.5, 0.5, 0.5], ["H", "4i", 0, 0.5, 0.2594]], "relaxed_in": "r²SCAN", "starting_structure": "a calculated one from the Alexandria database"}, "values": {"plasma_frequency_eV": 3.56, "rms_fermi_velocity_1e5_m_per_s": 3.61, "resistivity_times_mean_free_path_1e-16_ohm_m2": 14.5, "lowest_plasma_frequency_eV": 2.62, "highest_plasma_frequency_eV": 3.94, "resistivity_times_mean_free_path_along_best_axis_1e-16_ohm_m2": 11.7, "resistivity_times_mean_free_path_along_worst_axis_1e-16_ohm_m2": 28.3, "spin_polarisation_of_current_percent": 25}, "ground_state": {"method": "r²SCAN", "program": "dft", "energy_above_hull_meV_per_atom": 2, "magnetic_order": "ferromagnetic"}, "notes_on_the_results": {"notes": ["The plasma frequency is 3.94 eV in the ab plane and 2.62 along c, with a root mean square of 3.56.", "The resistivity times λ is 11.7 × 10⁻¹⁶ Ω m² in the ab plane and 28.3 along c, with a harmonic mean of 14.5.", "The mean plasma frequency is 2.82 eV for the majority spin and 2.17 eV for the minority spin, which add in squares. In these sums the two spins have 0.13 and 0.12 states per eV and atom, with root-mean-square velocities of 3.94 and 3.21 × 10⁵ m/s. With one relaxation time, the current's spin polarisation is 25%, in favour of the majority spin."]}, "run_times": {"this_property": ["r²SCAN single point with band energies (6 atoms, 2,048 k-points, bands at 168 k-points, spin-polarised): 25 s on 4 vCPUs (Intel Xeon).", "r²SCAN single point with band energies, 2 runs (6 atoms, 2,048 k-points, spin-polarised): 5 s (bands at 320 k-points) and 8 s (bands at 432 k-points) on 16 vCPUs (Intel Xeon).", "BoltzTraP2, band interpolation and Boltzmann transport, 2 runs (6 atoms, 7 bands): 6 s (168 irreducible k-points) and 9 s (432 irreducible k-points) on 4 vCPUs (Intel Xeon).", "Together these used 6.1 vCPU-minutes."]}}